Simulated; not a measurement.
{"formula": "Mg6GaBi3", "space_group": "Pbam", "property": "electric field gradients and quadrupole couplings", "method": {"name": "r²SCAN+rVV10", "program": "dft", "known_error": "In our tests on 74 crystals, 83 quadrupole couplings of various elements lay typically 10% from the measured ones, and within 25% four times in five, though small ones can be far off."}, "notes": ["The gradients are for atoms at rest. Vzz is the tensor's principal value of largest size. A coupling is the size of eQVzz/h, for the isotope's tabulated quadrupole moment Q (Stone, IAEA, INDC(NDS)-0833, 2021, and for Bi arXiv:2503.19488). A site's number counts its element's sites in the structure's order. The gradients are calculated with harder PAW data than usual, which can change the gradients at elements other than Bi by about a tenth.", "Spin–orbit coupling is left out, which can move the gradients at and beside Bi. In our tests it moved some heavy elements' by next to nothing, and Bi's in Bi₂Se₃ by over half."], "caution": "Some of these results are doubtful; see the notes after them.", "structure": {"cell": {"a": 8.377, "b": 13.969, "c": 4.422}, "sites": [["Mg", "4g", 0.0524, 0.2819, 0], ["Mg", "4g", 0.1508, 0.9322, 0], ["Mg", "4h", 0.1994, 0.5771, 0.5], ["Ga", "2b", 0, 0, 0.5], ["Bi", "2c", 0, 0.5, 0], ["Bi", "4h", 0.1784, 0.7858, 0.5]], "relaxed_in": "r²SCAN+rVV10", "starting_structure": "a calculated one from the Alexandria database"}, "values": {"sites": {"Mg1": {"Vzz_1e21_V_per_m2": 0.96, "asymmetry": 0.45, "isotope": "25Mg", "quadrupole_coupling_size_MHz": 4.6, "highest_NQR_line_MHz": 1.33}, "Mg2": {"Vzz_1e21_V_per_m2": 1.21, "asymmetry": 0.35, "isotope": "25Mg", "quadrupole_coupling_size_MHz": 5.82, "highest_NQR_line_MHz": 1.71}, "Mg3": {"Vzz_1e21_V_per_m2": -1.27, "asymmetry": 0.1, "isotope": "25Mg", "quadrupole_coupling_size_MHz": 6.1, "highest_NQR_line_MHz": 1.83}, "Ga": {"Vzz_1e21_V_per_m2": 18.3, "asymmetry": 0.23, "isotope": "69Ga", "quadrupole_coupling_size_MHz": 75.7, "highest_NQR_line_MHz": 38.2}, "Bi1": {"Vzz_1e21_V_per_m2": -23.0, "asymmetry": 0.28, "Vzz_axis": "along c", "isotope": "209Bi", "quadrupole_coupling_size_MHz": 234, "highest_NQR_line_MHz": 38.8}, "Bi2": {"Vzz_1e21_V_per_m2": -18.6, "asymmetry": 0.33, "Vzz_axis": "at 61° to its shortest bond (to Mg)", "isotope": "209Bi", "quadrupole_coupling_size_MHz": 189, "highest_NQR_line_MHz": 31.3}}}, "ground_state": {"method": "r²SCAN+rVV10", "program": "dft", "energy_above_hull_meV_per_atom": 93, "magnetic_order": "none"}, "notes_on_the_results": {"notes": ["By Löwdin's projections, Bi1's p orbital along the axis of Vzz holds 1.68 electrons, and the two across it 1.62 each on average; Bi2's p orbital along the axis of Vzz holds 1.61 electrons, and the two across it 1.50 each on average. These counts move charge from anions to cations, so they compare only between sites with like neighbours, and to about 0.03 electron. In our tests an imbalance of under 0.2 electron followed the gradient poorly.", "At Mg1, Mg2, Mg3 and Ga, a coarser mesh of k-points may change the gradient by up to a quarter, or by 0.04 × 10²¹ V/m² where it is small.", "The remaining notes are on the crystal's structure and ground state.", "The crystal's relaxation began in space group P2_1/c with 20 atoms in the primitive cell, and ended within 0.03 Å of the higher symmetry of space group Pbam."]}, "run_times": {"this_property": ["r²SCAN+rVV10 single point with electric field gradients, 2 runs (20 atoms, 800 eV cutoff): 2.0 min (180 k-points) and 3.3 min (396 k-points) on 16 vCPUs (Intel Xeon).", "r²SCAN+rVV10 single point (20 atoms, 180 k-points): 55 s on 16 vCPUs (Intel Xeon).", "Together these used 99 vCPU-minutes."]}}